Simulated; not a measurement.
{"formula": "Y4Te2SeS4", "space_group": "C2/m", "property": "phonon spectrum", "method": {"name": "harmonic phonons by finite displacements in r²SCAN+rVV10", "program": "The DFT code for the forces and phonopy 4.13 for the interpolation, with our own scripts for the force constants and sums", "known_error": "In our tests of r²SCAN on insulators without moments, the highest optical frequency at Γ, without any longitudinal shift, was typically 1.3% from the measured one (91 crystals) and the entropy at 298 K 1.2% (62), with nine in ten within about 6 and 4%, but one soft polar mode was 30% too low."}, "notes": ["The force constants are from frozen waves at 6 distinct wavevectors, on a superlattice that is at least 13 Å across.", "The LO–TO splitting is from Born charges and ε∞ found by perturbation theory with r²SCAN.", "The optical frequencies at Γ are without the shift of the longitudinal modes.", "The sums over the modes are given whether or not the crystal survives to each temperature, and leave out anharmonicity and thermal expansion.", "An instability between the calculated wavevectors could be missed, as could a weak one to a uniform strain.", "The Debye temperature is that of a Debye spectrum with the same mean frequency, and can lie far from the usual one, which rests on the sound waves.", "The dispersion's lines are in the reciprocal axes of the conventional cell, and run from Γ up to the wave that doubles the primitive cell. A point with * is interpolated, which is least sure for the lowest branches, and can make a real mode imaginary. At ζ = 0 the longitudinal modes have their shift for that direction.", "Wavevectors q are in the reciprocal axes of the conventional cell. After ≡ comes the shortest equivalent one.", "The values leave out spin–orbit coupling.", "The remaining notes are on the crystal's structure and ground state.", "The gap in r²SCAN+rVV10 is typically 20 to 30% too narrow, by our tests."], "structure": {"cell": {"a": 6.665, "b": 13.548, "c": 6.665, "beta": 104.45}, "sites": [["Y", "8j", 0.2492, 0.3429, 0.7493], ["Te", "4i", 0.3673, 0, 0.6321], ["Se", "2a", 0, 0, 0], ["S", "4g", 0, 0.2868, 0], ["S", "4h", 0, 0.2128, 0.5]], "relaxed_in": "r²SCAN+rVV10", "starting_structure": "a calculated one, made by putting other elements into a structure from the Materials Project or the Crystallography Open Database and relaxing it with the learned potential PET-OMat"}, "values": {"has_imaginary_modes": false, "highest_frequency_cm-1": 331, "optical_frequencies_at_gamma_cm-1": [44, 73, 81, 85, 90, 102, 106, 107, 109, 113, 116, 129, 150, 159, 174, 181, 187, 205, 220, 223, 229, 238, 239, 248, 254, 259, 262, 317, 321, 324], "highest_longitudinal_frequency_at_gamma_cm-1": 325, "frequencies_at_zone_boundary_cm-1": {"q = (1/2, 1/2, 1/2)": [34, 55, 55, 73, 77, 79, 82, 93, 94, 97, 102, 104, 108, 118, 139, 152, 154, 170, 176, 184, 197, 240, 243, 244, 248, 250, 252, 264, 270, 288, 289, 313, 325], "q = (1, 0, 0) ≡ (0, 1, 0)": [43, 45, 57, 63, 68, 72, 82, 91, 94, 110, 110, 114, 114, 118, 122, 129, 151, 181, 185, 199, 203, 221, 223, 232, 238, 242, 243, 254, 259, 313, 317, 322, 323], "q = (1, 0, 1/2) ≡ (0, 1, 1/2)": [46, 52, 71, 73, 73, 77, 87, 87, 89, 94, 110, 114, 133, 136, 138, 142, 158, 160, 163, 175, 197, 226, 235, 238, 241, 248, 253, 256, 257, 302, 305, 320, 323], "q = (1/2, 1/2, 0)": [46, 52, 59, 69, 77, 81, 83, 90, 100, 101, 106, 114, 124, 133, 137, 149, 154, 160, 162, 174, 196, 233, 234, 240, 240, 246, 250, 256, 256, 308, 313, 320, 322], "q = (0, 0, 1/2)": [46, 49, 63, 69, 75, 76, 82, 82, 107, 111, 112, 116, 122, 129, 135, 147, 148, 160, 164, 173, 194, 234, 238, 242, 243, 243, 245, 257, 257, 313, 315, 321, 325]}, "dispersion_cm-1": {"(ζ, 0, 0)": {"ζ = 0": [0, 0, 0, 47, 73, 81, 85, 93, 102, 106, 109, 113, 113, 116, 129, 154, 159, 174, 181, 187, 205, 222, 223, 238, 239, 241, 248, 259, 262, 313, 317, 321, 324], "ζ = 1/2*": [46, 53, 62, 68, 75, 77, 85, 92, 96, 104, 107, 115, 122, 133, 141, 147, 148, 160, 170, 170, 195, 232, 237, 239, 242, 244, 251, 255, 257, 305, 318, 319, 320], "ζ = 1": [43, 45, 57, 63, 68, 72, 82, 91, 94, 110, 110, 114, 114, 118, 122, 129, 151, 181, 185, 199, 203, 221, 223, 232, 238, 242, 243, 254, 259, 313, 317, 322, 323]}, "(0, ζ, 0)": {"ζ = 0": [0, 0, 0, 44, 73, 81, 85, 90, 102, 107, 108, 109, 116, 116, 129, 150, 174, 177, 181, 187, 205, 220, 223, 229, 238, 239, 248, 254, 259, 312, 317, 321, 324], "ζ = 1/2*": [25, 35, 44, 57, 72, 72, 82, 85, 97, 107, 109, 113, 116, 117, 127, 149, 151, 182, 185, 192, 204, 220, 223, 231, 237, 241, 247, 254, 259, 313, 317, 322, 323], "ζ = 1": [43, 45, 57, 63, 68, 72, 82, 91, 94, 110, 110, 114, 114, 118, 122, 129, 151, 181, 185, 199, 203, 221, 223, 232, 238, 242, 243, 254, 259, 313, 317, 322, 323]}, "(0, 0, ζ)": {"ζ = 0": [0, 0, 0, 47, 73, 81, 85, 93, 102, 106, 109, 113, 113, 116, 129, 154, 159, 174, 181, 187, 205, 221, 223, 238, 239, 242, 248, 259, 262, 310, 317, 324, 324], "ζ = 1/4*": [33, 33, 47, 55, 74, 81, 88, 95, 95, 106, 109, 114, 116, 122, 128, 150, 159, 168, 172, 183, 198, 227, 229, 238, 243, 245, 247, 255, 260, 311, 316, 322, 324], "ζ = 1/2": [46, 49, 63, 69, 75, 76, 82, 82, 107, 111, 112, 116, 122, 129, 135, 147, 148, 160, 164, 173, 194, 234, 238, 242, 243, 243, 245, 257, 257, 313, 315, 321, 325]}}, "density_of_states": {"bin_width_cm-1": 20, "percent_of_modes": [0, 1, 7, 9, 11, 12, 5, 7, 7, 5, 1, 7, 14, 3, 2, 6, 4]}, "mean_frequency_cm-1": 169, "mean_frequency_by_element_cm-1": {"Y": 143, "Te": 97, "Se": 110, "S": 245}, "debye_temperature_of_the_mean_frequency_K": 324, "widest_gap_cm-1": 15, "branch_groups": [{"branches": 21, "range_cm-1": [0, 205], "kinetic_energy_percent": {"Y": 48, "Te": 28, "Se": 14}}, {"branches": 12, "range_cm-1": [220, 331], "kinetic_energy_percent": {"S": 84, "Y": 15}}], "zero_point_energy_meV_per_atom": 31.4, "vibrational_free_energy_meV_per_atom": {"50 K": 31, "100 K": 26, "200 K": 6, "298 K": -25, "600 K": -163, "1000 K": -405}, "vibrational_entropy_J_per_K_mol_atoms": {"50 K": 4.4, "100 K": 12.5, "200 K": 25.7, "298 K": 34.7, "600 K": 51.5, "1000 K": 64.1}, "isochoric_heat_capacity_J_per_K_mol_atoms": {"50 K": 7.9, "100 K": 15.7, "200 K": 21.6, "298 K": 23.3, "600 K": 24.5, "1000 K": 24.8}, "isochoric_specific_heat_at_298_K_J_per_g_K": 0.314, "mean_on_site_force_constant_N_per_m": {"Y": 127, "Te": 89, "Se": 70, "S": 122}, "rms_displacement_along_one_axis_at_298_K_Å": {"Y": 0.088, "Te": 0.104, "Se": 0.14, "S": 0.089}, "rms_displacement_along_one_axis_at_0_K_Å": {"Y": 0.04, "Te": 0.041, "Se": 0.052, "S": 0.05}, "rms_displacement_by_axis_at_298_K_Å": {"Y": {"a": 0.087, "b": 0.09, "c": 0.087}, "Te": {"a": 0.106, "b": 0.099, "c": 0.106}, "Se": {"a": 0.174, "b": 0.086, "c": 0.174}, "S": {"a": 0.083, "b": 0.097, "c": 0.083}}}, "ground_state": {"method": "r²SCAN+rVV10", "program": "dft", "energy_above_hull_meV_per_atom": 11, "magnetic_order": "none"}, "notes_on_the_results": {"notes": ["The zone's boundary is listed only where a wave doubles the cell. The softest mode there has 59% of its kinetic energy on Se, 28% on Te and 10% on Y. Se moves furthest."]}, "run_times": {"this_property": ["r²SCAN+rVV10 single point (11 atoms, 96 k-points): 18 s on 4 vCPUs (AMD EPYC).", "r²SCAN+rVV10 single point, 89 runs: from 10 s (11 atoms, 96 k-points) to 27 s (22 atoms, 48 k-points) on 16 vCPUs (AMD EPYC), summing to 26 min.", "r²SCAN DFPT permittivity and Born charges with their ground state (11 atoms, 60 k-points, 6×6×6 k-mesh for the density and further k-points of its own for the field's response): 73 s on 16 vCPUs (AMD EPYC).", "phonopy, phonon spectrum and thermal properties from given force constants (11 atoms): 8 s on 4 vCPUs (Intel Xeon).", "phonopy, phonon density of states from given force constants (11 atoms): 3 s on 4 vCPUs (Intel Xeon).", "phonopy, phonon dispersion from given force constants (11 atoms): 1 s on 4 vCPUs (Intel Xeon).", "Together these used 7.4 vCPU-hours."]}}